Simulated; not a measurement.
{"formula": "MgCuP", "space_group": "Pnma", "property": "point defect", "of": {"defect": "P vacancy"}, "method": {"name": "DD-RSH-CAM supercell at one k-point, with the atoms held where r²SCAN left them after a search in PBEsol, and corrected for its size", "program": "VASP 6.6.1, with our DFT code for the band gap and the permittivities, and pydefect 0.10.1 for the correction", "known_error": "Seven anion vacancies' levels were 0.2 eV from measured ones on average."}, "notes": ["Charges from +3 to −1 were calculated, in a supercell of 48 atoms whose images lie 9.6 Å apart. There, at one mean-value k-point, away from Γ, VASP relaxed ten defect structures with PBEsol, and then, with r²SCAN, the best at each charge that the defect held. A relaxation stops, often at its first step in the second functional, once it is predicted to gain under 4 meV more in the first or 8 meV in the second, and that gain is counted. One that runs out of steps may have up to 50 meV left. The size correction (after Kumagai and Oba) uses a static permittivity of 20 to 23 by axis.", "A shallow level's depth isn't the hybrid's own, since the model takes its mass and permittivity from the study in r²SCAN."], "caution": "The crystal's structure or ground state is in some doubt; see the notes after the results.", "structure": {"cell": {"a": 6.494, "b": 3.824, "c": 7.089}, "sites": [["Mg", "4c", 0.0311, 0.25, 0.1802], ["Cu", "4c", 0.1253, 0.25, 0.5615], ["P", "4c", 0.2537, 0.25, 0.8785]], "relaxed_in": "r²SCAN", "starting_structure": "a calculated one from the Materials Project"}, "values": {"host_band_gap_eV": 0.5, "stable_charges": [1, 0], "transition_levels": [{"charges": "+1/0", "above_valence_band_eV": 0.5, "below_conduction_band_eV": 0.0, "kind": "shallow donor"}]}, "ground_state": {"method": "r²SCAN", "program": "our DFT code", "energy_above_hull_meV_per_atom": 0, "magnetic_order": "none"}, "notes_on_the_results": {"notes": ["VASP then ran DD-RSH-CAM on three of the defect's structures and on the perfect cell, with the atoms held. Those are the states that were stable in r²SCAN or might become so, and the hybrid hasn't tested any other charge. The valence-band top is the perfect cell's highest level, moved by r²SCAN's step from its k-point to the true top, and the gap of 0.5 eV is DD-RSH-CAM's by our DFT code. DD-RSH-CAM's share of exact exchange falls from 100% at short range to 8% at long range, which is the inverse of the crystal's electronic permittivity, and is half way between at 0.4 Å. In our tests DD-RSH-CAM gives Cu₂O its measured gap, but makes those of CuCl, CuBr and CuI 0.5 to 0.8 eV too wide.", "As the Fermi level rises through the gap, the defect's charge goes from +1 to 0. (+1/0) is shallow: no deeper state of its electron was found, and a hydrogen-like model with a calculated band mass of 0.34 free-electron masses binds it by under 0.01 eV. No negative state was found to be stable in the gap (though the crossing (+1/−1) lies only 0.17 eV inside the conduction band).", "Counting from the valence-band top, the study from r²SCAN's energies, in HSE06's gap of 0.5 eV, has (+1/0) at 0.46 eV. That puts (+1/0) 0.04 eV below HSE06's conduction-band bottom.", "At a charge of +1, its 4 nearest Cu (at first 2.40 to 2.45 Å away) move by up to 0.1 Å outwards and 0.1 Å inwards, and its 5 nearest Mg (at first 2.58 to 2.75 Å away) move by under 0.05 Å on average.", "The remaining notes are on the crystal's structure and ground state.", "In r²SCAN, a gap as narrow as this crystal's is often half the real one, or less."]}, "run_times": {"this_property": ["Our DFT code, r²SCAN DFPT permittivity and Born charges with their ground state (12 atoms, 128 k-points, 432-point k-mesh for the density and further k-points of its own for the field's response): 1.7 min on 16 vCPUs (AMD EPYC).", "Our DFT code, RPA@r²SCAN dielectric matrix at one q-point with its ground state (12 atoms, 2 k-points, 734 empty bands, 150 eV screening cutoff): 17 s on 16 vCPUs (AMD EPYC).", "Our DFT code, DD-RSH-CAM single point (12 atoms, 108 k-points): 78 s on 16 vCPUs (AMD EPYC).", "Our DFT code, DD-RSH-CAM's screened stand-in single point with band energies (12 atoms, 108 k-points, bands at 3 k-points): 1.8 min on 16 vCPUs (AMD EPYC).", "Our DFT code, r²SCAN single point (12 atoms, 54 k-points): 8 s on 4 vCPUs (AMD EPYC).", "Our DFT code, HSE06 single point with band energies (12 atoms, 108 k-points, bands at 3 k-points): 89 s on 16 vCPUs (AMD EPYC).", "Our DFT code, r²SCAN single point with band energies (12 atoms, 108 k-points, bands at 4 k-points): 9 s on 4 vCPUs (AMD EPYC).", "Our DFT code, r²SCAN DFPT Γ-point phonons, permittivity and Born charges with their ground state (12 atoms, 128 k-points, 432-point k-mesh for the density and further k-points of its own for the field's response): 1.9 min on 16 vCPUs (AMD EPYC).", "pydefect, finite-size charge corrections, 11 runs: 2 to 5 s each on 4 vCPUs (AMD EPYC), summing to 30 s.", "Its runs, timed or not, include those on the perfect crystal, and the semilocal search for the defect's structures."]}}